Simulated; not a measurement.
{"formula": "Sr3Pt2Au", "space_group": "Cmmm", "property": "electric field gradients and quadrupole couplings", "method": {"name": "r²SCAN", "program": "dft", "known_error": "These runs use's own PAW data, which differ from the ground state's."}, "notes": ["The gradients are for atoms at rest. Vzz is the tensor's principal value of largest size. A coupling is the size of eQVzz/h, for the isotope's tabulated quadrupole moment Q (Stone, IAEA, INDC(NDS)-0833, 2021). A site's number counts its element's sites in the structure's order.", "Spin–orbit coupling is left out, which can move the gradients at and beside Pt and Au. In our tests it moved some heavy elements' by next to nothing, and Bi's in Bi₂Se₃ by over half.", "We haven't compared a gradient at Pt with measurement, so the known error doesn't cover it."], "caution": "Some of these results are doubtful; see the notes after them.", "values": {"sites": {"Sr1": {"Vzz_1e21_V_per_m2": -2.21, "asymmetry": 0.87, "isotope": "87Sr", "quadrupole_coupling_size_MHz": 16.3, "highest_NQR_line_MHz": 2.54}, "Sr2": {"Vzz_1e21_V_per_m2": 0.97, "asymmetry": 0.53, "isotope": "87Sr", "quadrupole_coupling_size_MHz": 7.13, "highest_NQR_line_MHz": 1.16}, "Pt": {"Vzz_1e21_V_per_m2": 2.26, "asymmetry": 0.6}, "Au": {"Vzz_1e21_V_per_m2": 1.99, "asymmetry": 0.5, "Vzz_axis": "along a", "isotope": "197Au", "quadrupole_coupling_size_MHz": 26.3, "highest_NQR_line_MHz": 13.7}}}, "structure": {"cell": {"a": 5.253, "b": 15.669, "c": 3.714}, "sites": [["Sr", "2a", 0, 0, 0], ["Sr", "4i", 0, 0.327, 0], ["Pt", "4j", 0, 0.1628, 0.5], ["Au", "2c", 0.5, 0, 0.5]], "relaxed_in": "r²SCAN", "starting_structure": "a calculated one from the Alexandria database"}, "ground_state": {"method": "r²SCAN", "program": "dft", "energy_above_hull_meV_per_atom": 73, "magnetic_order": "none"}, "notes_on_the_results": {"notes": ["At Au, a coarser mesh of k-points changes the gradient by 22%.", "By Löwdin's projections in the DFT code, Au's d orbitals hold 9.71 electrons, and dxy + dx²−y² − (dxz + dyz)/2 − dz² is 0.00, with z along the axis of Vzz. These counts move charge from anions to cations, so they compare only between sites with like neighbours, and to about 0.03 electron. A positive imbalance makes Vzz more positive, but uneven p orbitals, which aren't counted, often outweigh it.", "The gradient at Pt is what is left of large parts that cancel.", "The gradient at Au is less sure than the known error says. Those of linear gold(I) were 11 to 38% too small, and those of square-planar gold(III) up to 1.9 mm/s off, most of all where the measured one is near zero.", "At Sr1, Sr2 and Pt, a coarser mesh of k-points may change the gradient by up to a quarter, or by 0.04 × 10²¹ V/m² where it is small.", "Where the asymmetry is near 1, Vzz's sign and axis say little."]}, "run_times": {"this_property": ["r²SCAN single point with electric field gradients (6 atoms, 2,688 k-points): 94 s on 4 vCPUs (Intel Xeon).", "r²SCAN single point with electric field gradients on a coarser k-mesh as a check (6 atoms, 1,188 k-points): 74 s on 4 vCPUs (Intel Xeon).", "r²SCAN single point (6 atoms, 560 k-points): 23 s on 4 vCPUs (AMD EPYC).", "Together these used 13 vCPU-minutes."]}}